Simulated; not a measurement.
{"formula": "C32H26CoF6N4O6", "space_group": "P-1", "property": "electric field gradients and quadrupole couplings", "method": {"name": "r²SCAN+rVV10", "program": "dft", "known_error": "In our tests on 74 crystals, none a known magnet or with a U, 83 quadrupole couplings lay typically 10% from the measured ones, but small ones can be far off, and in four salts with nearly degenerate d orbitals Fe's Mössbauer splittings were mostly 1.6 to 3 times too large."}, "notes": ["The gradients are for atoms at rest. Vzz is the tensor's principal value of largest size. A coupling is the size of eQVzz/h, for the isotope's tabulated quadrupole moment Q (Stone, IAEA, INDC(NDS)-0833, 2021). A site's number counts its element's sites in the structure's order.", "The gradients are those of the magnetic state, whose order, uneven filling of the orbitals or slight distortion can give a site a gradient or an asymmetry that the structure's symmetry forbids. Where it makes a site's atoms differ, the largest is given. An NQR line leaves out the hyperfine field of that order, which would split it.", "Our tests had no ²H, and no ¹⁴N in a molecule. Where water or a CH₃, NH₃ or NH₄ group turns, a measured coupling is an average, and can be far smaller.", "The remaining notes are on the crystal's structure and ground state.", "Without a U, the gap in r²SCAN+rVV10 of a compound with moments on an open d shell can be several times too narrow.", "r²SCAN+rVV10 can choose the wrong magnetic order, or give one to a crystal that really has none."], "caution": "Some of these results are doubtful; see the notes after them.", "structure": {"cell": {"a": 5.434, "b": 11.287, "c": 12.338, "alpha": 96.41, "beta": 86.21, "gamma": 75}, "sites": [["N", "2i", 0.0475, 0.1721, 0.9634], ["N", "2i", 0.2125, 0.3303, 0.9533], ["H", "2i", -0.1831, 0.3343, 0.5573], ["H", "2i", 0.2176, 0.7819, 0.1573], ["H", "2i", -0.0115, 0.4127, 0.8294], ["H", "2i", 0.1833, 0.9398, 0.4237], ["H", "2i", 0.2749, 0.5038, 0.8328], ["H", "2i", 0.2824, 0.8663, 0.5886], ["H", "2i", 0.108, 0.2069, 0.6705], ["H", "2i", 0.22, 0.9285, 0.8153], ["H", "2i", 0.3424, 0.1969, 0.0626], ["H", "2i", 0.5156, 0.6544, 0.8741], ["H", "2i", 0.4438, 0.9572, 0.8832], ["H", "2i", 0.5746, 0.7428, 0.7024], ["H", "2i", 0.3952, 0.1045, 0.7653], ["Co", "1a", 0, 0, 0], ["C", "2i", -0.0676, 0.2411, 0.8864], ["C", "2i", -0.0677, 0.3799, 0.3501], ["C", "2i", 0.033, 0.3386, 0.8784], ["C", "2i", 0.2016, 0.9902, 0.2222], ["C", "2i", 0.0144, 0.2903, 0.526], ["C", "2i", 0.2138, 0.2282, 1.0027], ["C", "2i", 0.1042, 0.3051, 0.4213], ["C", "2i", 0.3717, 0.502, 0.9065], ["C", "2i", 0.3777, 0.9043, 0.3841], ["C", "2i", 0.179, 0.2195, 0.5897], ["C", "2i", 0.417, 0.9263, 0.2806], ["C", "2i", 0.359, 0.4152, 0.977], ["C", "2i", 0.4786, 0.8213, 0.5557], ["C", "2i", 0.511, 0.5869, 0.9294], ["C", "2i", 0.5636, 0.8354, 0.4494], ["C", "2i", 0.3567, 0.2478, 0.3798], ["O", "2i", 0.0204, 0.975, 0.73], ["O", "2i", 0.2579, 1.0007, 0.1214], ["O", "2i", 0.3127, 0.9114, 0.8823], ["F", "2i", -0.1338, 0.3087, 0.2671], ["F", "2i", 0.2863, 0.5475, 0.5958], ["F", "2i", 0.0498, 0.4554, 0.3003]], "relaxed_in": "r²SCAN+rVV10", "starting_structure": "a measured one from the Crystallography Open Database"}, "values": {"sites": {"N1": {"Vzz_1e21_V_per_m2": -5.95, "asymmetry": 0.25, "isotope": "14N", "quadrupole_coupling_size_MHz": 2.94, "highest_NQR_line_MHz": 2.39}, "N2": {"Vzz_1e21_V_per_m2": -4.78, "asymmetry": 0.24, "isotope": "14N", "quadrupole_coupling_size_MHz": 2.36, "highest_NQR_line_MHz": 1.91}, "H1": {"Vzz_1e21_V_per_m2": 2.87, "asymmetry": 0.06, "isotope": "2H", "quadrupole_coupling_size_MHz": 0.198, "highest_NQR_line_MHz": 0.152}, "H2": {"Vzz_1e21_V_per_m2": 2.97, "asymmetry": 0.08, "isotope": "2H", "quadrupole_coupling_size_MHz": 0.205, "highest_NQR_line_MHz": 0.158}, "H3": {"Vzz_1e21_V_per_m2": 3.0, "asymmetry": 0.11, "isotope": "2H", "quadrupole_coupling_size_MHz": 0.208, "highest_NQR_line_MHz": 0.162}, "H4": {"Vzz_1e21_V_per_m2": 2.78, "asymmetry": 0.04, "isotope": "2H", "quadrupole_coupling_size_MHz": 0.192, "highest_NQR_line_MHz": 0.146}, "H5": {"Vzz_1e21_V_per_m2": 2.92, "asymmetry": 0.08, "isotope": "2H", "quadrupole_coupling_size_MHz": 0.202, "highest_NQR_line_MHz": 0.156}, "H6": {"Vzz_1e21_V_per_m2": 2.72, "asymmetry": 0.07, "isotope": "2H", "quadrupole_coupling_size_MHz": 0.188, "highest_NQR_line_MHz": 0.144}, "H7": {"Vzz_1e21_V_per_m2": 2.86, "asymmetry": 0.07, "isotope": "2H", "quadrupole_coupling_size_MHz": 0.198, "highest_NQR_line_MHz": 0.152}, "H8": {"Vzz_1e21_V_per_m2": 2.45, "asymmetry": 0.12, "isotope": "2H", "quadrupole_coupling_size_MHz": 0.169, "highest_NQR_line_MHz": 0.132}, "H9": {"Vzz_1e21_V_per_m2": 2.82, "asymmetry": 0.12, "isotope": "2H", "quadrupole_coupling_size_MHz": 0.195, "highest_NQR_line_MHz": 0.152}, "H10": {"Vzz_1e21_V_per_m2": 2.88, "asymmetry": 0.09, "isotope": "2H", "quadrupole_coupling_size_MHz": 0.199, "highest_NQR_line_MHz": 0.154}, "H11": {"Vzz_1e21_V_per_m2": 3.34, "asymmetry": 0.1, "isotope": "2H", "quadrupole_coupling_size_MHz": 0.231, "highest_NQR_line_MHz": 0.179}, "H12": {"Vzz_1e21_V_per_m2": 2.87, "asymmetry": 0.07, "isotope": "2H", "quadrupole_coupling_size_MHz": 0.198, "highest_NQR_line_MHz": 0.152}, "H13": {"Vzz_1e21_V_per_m2": 2.84, "asymmetry": 0.07, "isotope": "2H", "quadrupole_coupling_size_MHz": 0.196, "highest_NQR_line_MHz": 0.151}, "Co": {"Vzz_1e21_V_per_m2": 11.5, "asymmetry": 0.72, "Vzz_axis": "at 48° to its shortest bond (to O)", "isotope": "59Co", "quadrupole_coupling_size_MHz": 117, "highest_NQR_line_MHz": 23.6}, "C1": {"Vzz_1e21_V_per_m2": -2.04, "asymmetry": 0.17}, "C2": {"Vzz_1e21_V_per_m2": -4.29, "asymmetry": 0.06}, "C3": {"Vzz_1e21_V_per_m2": -2.43, "asymmetry": 0.79}, "C4": {"Vzz_1e21_V_per_m2": 3.59, "asymmetry": 0.44}, "C5": {"Vzz_1e21_V_per_m2": 2.97, "asymmetry": 0.19}, "C6": {"Vzz_1e21_V_per_m2": -2.41, "asymmetry": 0.23}, "C7": {"Vzz_1e21_V_per_m2": -1.97, "asymmetry": 0.63}, "C8": {"Vzz_1e21_V_per_m2": 2.41, "asymmetry": 0.2}, "C9": {"Vzz_1e21_V_per_m2": 3.78, "asymmetry": 0.37}, "C10": {"Vzz_1e21_V_per_m2": 3.05, "asymmetry": 0.04}, "C11": {"Vzz_1e21_V_per_m2": 2.32, "asymmetry": 0.64}, "C12": {"Vzz_1e21_V_per_m2": -2.96, "asymmetry": 0.3}, "C13": {"Vzz_1e21_V_per_m2": 3.4, "asymmetry": 0.11}, "C14": {"Vzz_1e21_V_per_m2": 2.53, "asymmetry": 0.21}, "C15": {"Vzz_1e21_V_per_m2": 2.96, "asymmetry": 0.27}, "C16": {"Vzz_1e21_V_per_m2": 2.98, "asymmetry": 0.19}, "O1": {"Vzz_1e21_V_per_m2": -12.2, "asymmetry": 0.54, "isotope": "17O", "quadrupole_coupling_size_MHz": 7.54, "highest_NQR_line_MHz": 2.15}, "O2": {"Vzz_1e21_V_per_m2": -11.4, "asymmetry": 0.85, "isotope": "17O", "quadrupole_coupling_size_MHz": 7.04, "highest_NQR_line_MHz": 1.91}, "O3": {"Vzz_1e21_V_per_m2": 10.4, "asymmetry": 0.98, "isotope": "17O", "quadrupole_coupling_size_MHz": 6.43, "highest_NQR_line_MHz": 1.71}, "F1": {"Vzz_1e21_V_per_m2": 27.2, "asymmetry": 0.06}, "F2": {"Vzz_1e21_V_per_m2": 27.3, "asymmetry": 0.04}, "F3": {"Vzz_1e21_V_per_m2": 26.9, "asymmetry": 0.04}}}, "ground_state": {"method": "r²SCAN+rVV10", "program": "dft", "energy_above_hull_meV_per_atom": 266, "magnetic_order": "ferromagnetic", "kind_of_order_is_decided_in_this_method": false}, "notes_on_the_results": {"notes": ["By Löwdin's projections, Co's d orbitals hold 7.25 electrons, and dxy + dx²−y² − (dxz + dyz)/2 − dz² is +0.41, with z along the axis of Vzz. These counts move charge from anions to cations, so they compare only between sites with like neighbours, and to about 0.03 electron. A positive imbalance makes Vzz more positive, but uneven p orbitals, which aren't counted, often outweigh it.", "Where the asymmetry is near 1, Vzz's sign and axis say little.", "The remaining notes are on the crystal's structure and ground state.", "The crystal's relaxation moved far from the starting structure.", "Its volume ends 12% smaller and its cell's c ends 6% shorter than in the measured structure from which it began. The calculation leaves out thermal and zero-point expansion.", "The magnetic order is undecided, since the lowest states are too close to rank with confidence.", "The gap depends on the order: in r²SCAN+rVV10 and on the same k-points, another state, with opposed spins and no net moment, has a gap that is 0.06 eV wider."]}, "run_times": {"this_property": ["r²SCAN+rVV10 single point with electric field gradients (75 atoms, 72 k-points, spin-polarised): 3.7 min on 16 vCPUs (AMD EPYC).", "r²SCAN+rVV10 single point (75 atoms, 72 k-points, spin-polarised): 4.6 min on 16 vCPUs (AMD EPYC).", "Together these used 2.2 vCPU-hours."]}}